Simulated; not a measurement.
{"series": "Exchange of NMe2 in M(NMe2)3 with HF, in the gas", "what_changes": "the central atom, M", "about": "These values are gathered from the members' own records, and the series may have further members that aren't given here. A pair of members is compared in the methods that have both. The methods disagree on it if two put it in opposite orders, each by more than any stated margin, and it's otherwise too close to tell if one is within that margin. Signs are counted likewise. A percentage is null where the mean size is within the margin. Agreement between methods doesn't show that they're right.", "quantities": [{"quantity": "the reaction's enthalpy at 298 K, in kJ/mol", "methods_and_checks": ["Single points, in Gaussian bases, on PBE0-D3(BJ) structures, with shared vibrational and spin–orbit terms. CCSD(T) is in a triple-zeta basis, with MP2's correction to quadruple zeta. A member may never have been made. The check that follows covers only the members that are marked as within it. On 30 measured exchange enthalpies (nearly all the mean, per ligand, of replacing all of a centre's halides, methyls or hydrides with HF or water), ωB97M-V is off by a mean of 5 kJ/mol (11%), and passes the marks that were set beforehand."], "members": [{"member": "Al(NMe2)3", "ωB97M-V": -100.9, "PBE0-D3(BJ)": -97.3, "r²SCAN-D4": -104.0, "ωB97M(2)": -101.1, "CCSD(T)": -101.3}, {"member": "Ga(NMe2)3", "ωB97M-V": -61.5, "PBE0-D3(BJ)": -59.5, "r²SCAN-D4": -65.4, "ωB97M(2)": -61.2, "CCSD(T)": -54.7}, {"member": "In(NMe2)3", "ωB97M-V": -69.6, "PBE0-D3(BJ)": -67.0, "r²SCAN-D4": -75.9, "ωB97M(2)": -68.2, "CCSD(T)": -60.2}, {"member": "P(NMe2)3", "ωB97M-V": -52.3, "PBE0-D3(BJ)": -45.2, "r²SCAN-D4": -55.7, "ωB97M(2)": -48.6, "CCSD(T)": -44.7}, {"member": "As(NMe2)3", "ωB97M-V": -53.4, "PBE0-D3(BJ)": -48.1, "r²SCAN-D4": -58.0, "ωB97M(2)": -49.2, "CCSD(T)": -40.1}, {"member": "Sb(NMe2)3", "ωB97M-V": -69.9, "PBE0-D3(BJ)": -65.1, "r²SCAN-D4": -76.0, "ωB97M(2)": -66.4, "CCSD(T)": -57.7}, {"member": "Bi(NMe2)3", "ωB97M-V": -70.5, "PBE0-D3(BJ)": -65.6, "r²SCAN-D4": -75.0, "ωB97M(2)": -66.3, "CCSD(T)": -55.8}], "agreement": {"margin": 4.0, "all methods": {"on_each_member's_sign": {"agree": 7, "disagree": 0}, "on_each_pair's_order": {"agree": 15, "disagree": 0, "too_close_to_tell": 6}}, "PBE0-D3(BJ) against ωB97M-V": {"on_each_member's_sign": {"agree": 7, "disagree": 0}, "on_each_pair's_order": {"agree": 17, "disagree": 0, "too_close_to_tell": 4}, "mean_difference": 4.33, "mean_absolute_difference_as_percent_of_the_mean_size": 6.3, "mean_absolute_difference_in_changes_between_members_as_percent_of_their_mean_size": 11.7}, "r²SCAN-D4 against ωB97M-V": {"on_each_member's_sign": {"agree": 7, "disagree": 0}, "on_each_pair's_order": {"agree": 17, "disagree": 0, "too_close_to_tell": 4}, "mean_difference": -4.56, "mean_absolute_difference_as_percent_of_the_mean_size": 6.7, "mean_absolute_difference_in_changes_between_members_as_percent_of_their_mean_size": 8.3}, "ωB97M(2) against ωB97M-V": {"on_each_member's_sign": {"agree": 7, "disagree": 0}, "on_each_pair's_order": {"agree": 17, "disagree": 0, "too_close_to_tell": 4}, "mean_difference": 2.44, "mean_absolute_difference_as_percent_of_the_mean_size": 3.7, "mean_absolute_difference_in_changes_between_members_as_percent_of_their_mean_size": 12.4}, "CCSD(T) against ωB97M-V": {"on_each_member's_sign": {"agree": 7, "disagree": 0}, "on_each_pair's_order": {"agree": 15, "disagree": 0, "too_close_to_tell": 6}, "mean_difference": 9.09, "mean_absolute_difference_as_percent_of_the_mean_size": 13.5, "mean_absolute_difference_in_changes_between_members_as_percent_of_their_mean_size": 33.4}}}, {"quantity": "the saddle point's enthalpy over the separate reactants at 298 K, in kJ/mol", "methods_and_checks": ["Single points, in Gaussian bases, on PBE0-D3(BJ) structures, with shared vibrational and spin–orbit terms. CCSD(T) is in a triple-zeta basis, with MP2's correction to quadruple zeta. A member may never have been made. The check that follows covers only the members that are marked as within it. A check on 9 measured activation energies (of β-hydride elimination from alkyls of B, Al and Ga, and of the decay of SiH4, Si2H6 and GeH4) missed its marks, as only 5 gave a saddle in PBE0. With ωB97M-V added for such saddles, 9 of the same cases give one, and ωB97M-V is off by a mean of 10 kJ/mol (6.3%), and most on Si2H6, whose saddle lies under its products. Its changes between like molecules are 83% off, and too few are clear for a verdict. Any complex of the two reactants isn't calculated here. Where a Lewis acid meets a base such as NH3 or H2O, the barrier from their complex can be higher by 100 kJ/mol or more."], "members": [{"member": "Ga(NMe2)3", "note": "The saddle lies below the separate reactants, which first bind to each other.", "ωB97M-V": -44.2, "PBE0-D3(BJ)": -47.6, "r²SCAN-D4": -54.1, "ωB97M(2)": -42.0, "CCSD(T)": -39.1}, {"member": "P(NMe2)3", "ωB97M-V": 58.9, "PBE0-D3(BJ)": 62.7, "r²SCAN-D4": 43.4, "ωB97M(2)": 65.5, "CCSD(T)": 72.0}, {"member": "As(NMe2)3", "note": "The saddle lies below the separate reactants, which first bind to each other.", "ωB97M-V": -0.9, "PBE0-D3(BJ)": -1.2, "r²SCAN-D4": -13.5, "ωB97M(2)": 2.6, "CCSD(T)": 10.0}, {"member": "Sb(NMe2)3", "note": "The saddle lies below the separate reactants, which first bind to each other.", "ωB97M-V": -41.7, "PBE0-D3(BJ)": -46.4, "r²SCAN-D4": -55.4, "ωB97M(2)": -39.4, "CCSD(T)": -35.9}, {"member": "Bi(NMe2)3", "note": "The saddle lies below the separate reactants, which first bind to each other.", "ωB97M-V": -62.8, "PBE0-D3(BJ)": -68.1, "r²SCAN-D4": -75.6, "ωB97M(2)": -60.1, "CCSD(T)": -57.1}], "agreement": {"margin": 4.0, "all methods": {"on_each_member's_sign": {"agree": 4, "disagree": 1}, "on_each_pair's_order": {"agree": 9, "disagree": 0, "too_close_to_tell": 1}}, "PBE0-D3(BJ) against ωB97M-V": {"on_each_member's_sign": {"agree": 4, "disagree": 0, "too_close_to_tell": 1}, "on_each_pair's_order": {"agree": 9, "disagree": 0, "too_close_to_tell": 1}, "mean_difference": -1.98, "mean_absolute_difference_as_percent_of_the_mean_size": 8.4, "mean_absolute_difference_in_changes_between_members_as_percent_of_their_mean_size": 7.9}, "r²SCAN-D4 against ωB97M-V": {"on_each_member's_sign": {"agree": 4, "disagree": 0, "too_close_to_tell": 1}, "on_each_pair's_order": {"agree": 9, "disagree": 0, "too_close_to_tell": 1}, "mean_difference": -12.9, "mean_absolute_difference_as_percent_of_the_mean_size": 30.9, "mean_absolute_difference_in_changes_between_members_as_percent_of_their_mean_size": 4.3}, "ωB97M(2) against ωB97M-V": {"on_each_member's_sign": {"agree": 4, "disagree": 0, "too_close_to_tell": 1}, "on_each_pair's_order": {"agree": 9, "disagree": 0, "too_close_to_tell": 1}, "mean_difference": 3.46, "mean_absolute_difference_as_percent_of_the_mean_size": 8.3, "mean_absolute_difference_in_changes_between_members_as_percent_of_their_mean_size": 3.5}, "CCSD(T) against ωB97M-V": {"on_each_member's_sign": {"agree": 4, "disagree": 0, "too_close_to_tell": 1}, "on_each_pair's_order": {"agree": 9, "disagree": 0, "too_close_to_tell": 1}, "mean_difference": 8.12, "mean_absolute_difference_as_percent_of_the_mean_size": 19.5, "mean_absolute_difference_in_changes_between_members_as_percent_of_their_mean_size": 7.4}}}]}